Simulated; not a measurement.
{"formula": "YIrGe", "space_group": "P4/nmm", "property": "plasma frequency and Fermi velocity", "method": {"name": "r²SCAN", "program": "The DFT code and BoltzTraP2 26.3.1", "known_error": "In our tests on 28 metals, its plasma frequencies missed the measured ones by 13% in the median and were mostly too high, most of all in the magnets Fe and FeSn, at 1.7 and 2.6 times the measured."}, "notes": ["BoltzTraP2 interpolated the bands from 168 irreducible k-points. The sums over the Fermi surface are at 300 K, without spin–orbit coupling. The plasma frequency is Drude's, unscreened. All electrons are taken to have one mean free path λ, which isn't calculated. Correlations that make electrons heavier are left out."], "caution": "The crystal's structure or ground state is in some doubt; see the notes after the results.", "structure": {"origin_choice": 2, "cell": {"a": 4.128, "c": 6.896}, "sites": [["Y", "2c", 0.25, 0.25, 0.3162], ["Ir", "2a", 0.75, 0.25, 0], ["Ge", "2c", 0.25, 0.25, 0.7806]], "relaxed_in": "r²SCAN", "starting_structure": "a calculated one from the Alexandria database"}, "values": {"plasma_frequency_eV": 2.53, "rms_fermi_velocity_1e5_m_per_s": 3.46, "resistivity_times_mean_free_path_1e-16_ohm_m2": 27.7, "lowest_plasma_frequency_eV": 2.44, "highest_plasma_frequency_eV": 2.7, "resistivity_times_mean_free_path_along_best_axis_1e-16_ohm_m2": 27.3, "resistivity_times_mean_free_path_along_worst_axis_1e-16_ohm_m2": 27.9}, "ground_state": {"method": "r²SCAN", "program": "dft", "energy_above_hull_meV_per_atom": 88, "magnetic_order": "none"}, "notes_on_the_results": {"notes": ["The plasma frequency is 2.44 eV in the ab plane and 2.70 along c, with a root mean square of 2.53. On their own k-mesh, these sums have 0.40 states per eV and atom at the Fermi level.", "The resistivity times λ is 27.9 × 10⁻¹⁶ Ω m² in the ab plane and 27.3 along c, with a harmonic mean of 27.7.", "The remaining notes are on the crystal's structure and ground state.", "The crystal lies 88 meV per atom above another structure of this formula, one from the Materials Project in space group Pnma."]}, "run_times": {"this_property": ["r²SCAN single point with band energies, 2 runs (6 atoms, 384 k-points): 12 s (bands at 75 k-points) and 16 s (bands at 168 k-points) on 4 vCPUs (Intel Xeon).", "r²SCAN single point with band energies (6 atoms, 384 k-points, bands at 320 k-points): 12 s on 16 vCPUs (Intel Xeon).", "BoltzTraP2, band interpolation and Boltzmann transport, 2 runs (6 atoms, 4 bands): 2 s (75 irreducible k-points) and 2 s (168 irreducible k-points) on 4 vCPUs (AMD EPYC).", "Together these used 5.3 vCPU-minutes."]}}